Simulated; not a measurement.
{"formula": "Nb2Mn3Co", "space_group": "R-3m", "property": "orbital make-up of the electronic states", "method": {"name": "r²SCAN, with Löwdin's projections of the states", "program": "our DFT code", "known_error": "In our tests on 61 crystals, our DFT code and VASP agreed within 0.05 eV on a centre and 1 point on a share nine times in ten, but another choice of orbitals often changes a share by 10 to 60% of itself, and typically moves a centre by 0.1 eV, or by 0.3 for an early metal's d and 0.7 for a metal's p."}, "notes": ["Our DFT code projects the states on free atoms' orbitals, made orthogonal by Löwdin's method, and our own script averages over energy, so counts and shares are approximate.", "A shell's centre is the mean energy of the middle 80% of its filled states, over all its element's atoms, and its marks are the means around their 10% and 90% points. Its count includes its share of the bonds, so a formally empty shell has one too.", "Energies are from the Fermi level, and states are counted down to −12 eV, or −17 for Nb 4d. A shell may have gaps between its marks, so its centre is a mean and needn't be a level. Weight in a distant band can pull a mark far out, and the centre too.", "Densities of states are of both spins, and are converged to about 5%, except beside narrow peaks and in dips. Those at the Fermi level are averaged over about 0.1 eV, so beside a steep edge they take in its tail.", "The rest of the states lies in shells that aren't named, such as most elements' outer s, or in no orbital, as between the atoms. Most metals' empty p shells aren't projected on, so their neighbours' counts and shares take in part of that weight.", "The remaining notes are on the crystal's structure and ground state.", "r²SCAN puts the magnetic metals Cr, Fe and Co too low in energy beside many of their compounds, so one that has been made can seem unstable, most of all where that element is among its competing phases.", "r²SCAN can give a metal moments that are too large, or that the real one lacks, and can choose the wrong order."], "caution": "The crystal's structure or ground state is in some doubt; see the notes after the results.", "structure": {"cell": {"a": 4.951, "c": 11.859}, "sites": [["Nb", "6c", 0, 0, 0.3757], ["Mn", "9d", 0.5, 0, 0.5], ["Co", "3a", 0, 0, 0]], "relaxed_in": "r²SCAN", "starting_structure": "a calculated one from the Alexandria database"}, "values": {"filled_shells": {"Nb 4d": {"electrons_per_atom": 4.4, "centre_eV": -2.16, "lower_mark_eV": -4.4, "upper_mark_eV": -0.4}, "Mn 3d": {"electrons_per_atom": 5.7, "centre_eV": -2.52, "lower_mark_eV": -4.2, "upper_mark_eV": -0.8}, "Co 3d": {"electrons_per_atom": 7.8, "centre_eV": -2.48, "lower_mark_eV": -4.1, "upper_mark_eV": -1.0}}, "states_at_the_fermi_level_per_eV_per_atom": 0.98, "mean_states_per_eV_per_atom_in_ranges_from_the_fermi_level": {"−1.5 to 0 eV": 1.09, "−0.3 to 0 eV": 0.98, "0 to 0.3 eV": 1.05, "0 to 1.5 eV": 1.01}, "shares_at_the_fermi_level_percent": {"Mn 3d": 40, "Nb 4d": 38, "Co 3d": 11, "the rest": 11}, "states_at_the_fermi_level_per_eV_per_atom_of_its_element": {"Nb 4d": 1.12, "Mn 3d": 0.77, "Co 3d": 0.66}}, "ground_state": {"method": "r²SCAN", "program": "our DFT code", "energy_above_hull_meV_per_atom": 70, "magnetic_order": "antiferromagnetic"}, "notes_on_the_results": {"notes": ["Within 1.5 eV of the Fermi level the density of states, per eV and atom and averaged over about 0.1 eV, is highest (1.66) at the lower end of that range. Within 1.5 eV of the Fermi level it is lowest (0.72) at −0.55 eV.", "The remaining notes are on the crystal's structure and ground state.", "Another structure of this formula, one from Alexandria in space group P6_3/mmc, lies 30 meV per atom below the crystal.", "In its magnetic order, a distortion strains the crystal by up to 1.4% and shifts atoms by up to 0.06 Å, which is averaged out in the structure that is given."]}, "run_times": {"this_property": ["Our DFT code, r²SCAN single point with density of states (12 atoms, 405 k-points, 2,304-point k-mesh for the density of states, spin-polarised): 2.8 min on 16 vCPUs (AMD EPYC)."]}}